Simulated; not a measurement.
{"fragment": "Rh(CO)", "formula": "RhCO", "face": "RhAl(110)", "about": "Part of a network of reactions for the thermal atomic layer deposition of RhAl on itself. The slab was cut from the crystal at rev-vdW-DF2's lattice (a = 2.990 Å), and is 6.4 Å thick, with its lowest 50% of atoms held and Al and Rh outermost. In rev-vdW-DF2 it had the lowest surface energy of 8 endings of 5 low-index faces that aren't polar, each in its smallest cell, at chemical potentials midway between those of the film's equilibria with its two neighbouring solids. In rev-vdW-DF2's tests of this slab with Cl, CO and an adatom, a finer k-mesh than the energies' moved an energy of adsorption by up to 0.04 eV (2.3%), a wider cell (where the site was the same) by 0.009 eV (0.5%), and more held layers by 0.06 eV (3.7%), where the percentages are of those energies' mean size.", "method": "Plane-wave PAW DFT. rev-vdW-DF2 made the structures and vibrations, from starts that learned potentials proposed, and r²SCAN+rVV10, optB88-vdW and RPBE are single points on those structures. optB88-vdW is close kin to rev-vdW-DF2, so their agreement shows little, and RPBE has no dispersion, so it binds large fragments too weakly. A star marks what is adsorbed. Each fragment is alone in its cell on a clean face, where a film that grows is crowded and rough. Energies are electronic, with no zero-point energy unless they say so. The slab is Al32Rh32, with its lowest 32 atoms held, in a cell of 1.01 nm² by 22.5 Å, with a dipole correction. Its k-mesh is 2×2 shifted for structures and 3×3 for energies, which are extrapolated from a Gaussian smearing of 0.2 eV. Each energy had a search for lower electronic states. rev-vdW-DF2's also tested for a magnet, and the other methods have spin only where it found one. Free molecules and solids were relaxed in rev-vdW-DF2 too, in cells and meshes of their own, and each method has one cutoff for them and the slab. Atoms count as bonded within 1.22 times the sum of their covalent radii plus 0.1 Å, and hollows of different stacking aren't told apart. Wavenumbers are with the slab held still, so by the reduced mass the stretch of a bond to one of its atoms is too low, by up to about half where that atom is much the lighter.", "search": "The learned potential PET-MAD relaxed 112 starts, which were made by docking it at random sites. It then tried 64 changes to the lowest. Another learned potential relaxed 144 more starts. DFT relaxed 4 of the proposed structures.", "known_errors": ["Against 9 binding energies of H, O and small molecules on Ru, Rh and Ir, derived from measurements, the mean absolute error was 0.33 eV (29% of the mean size) in rev-vdW-DF2, 0.49 (43%) in r²SCAN+rVV10, 0.33 (29%) in optB88-vdW and 0.29 (25%) in RPBE. In rev-vdW-DF2, all of them were too strong. RPBE's error is mostly that of NH₃ and two alkanes, which it binds too weakly or not at all. In rev-vdW-DF2, 7 differences between them of over 0.2 eV (0.61 on average) were 25% off, and 100% had the right sign. So rev-vdW-DF2 missed our pass mark (0.2 eV and 25%, with differences under 50% off and 85% right in sign). Trends between faces are barely tested. No measured case had a halogen, a precursor or a large ligand, or was on Mo or a compound.", "In all 26 whole reactions that were checked against tabulated enthalpies (of metal halides, carbonyls and RuO₄), all four methods put the way from the gaseous precursor to the film too far uphill, by a mean 1.6 to 1.9 eV a molecule (47% to 57% of the mean size). Their spread doesn't show this error, and how it's shared among the steps is unknown.", "A random 75 early fragments were searched again, about three times as hard and from another seed. In rev-vdW-DF2 that found a state over 0.1 eV lower (3% of a mean formation energy) in 6 of them, by at most 0.8 eV. The larger ones among them had had about 50 to 65 starts on PET-MAD, where later ones have 112."], "formation_energy_eV": {"reaction": "Rh(solid) + CH4(g) + H2O(g) → Rh(CO)* + 3 H2(g)", "rev-vdW-DF2": 1.74, "r²SCAN+rVV10": 1.92, "optB88-vdW": 1.57, "RPBE": 1.8, "range": "0.35 eV, 20% of their mean size (0.35 eV without RPBE)", "signs": "agree"}, "in_rev-vdW-DF2": {"bonded": "Rh to 2 Al and 2 Rh", "bonds_to_the_slab_Å": {"Rh1–Al(s)": [2.37, 2.37], "Rh1–Rh(s)": [2.83, 2.84]}, "own_bonds_Å": {"Rh1–C2": 1.86, "C2–O3": 1.16}, "bader_charge_e": -0.91, "bader_charges_e": {"Rh1": -0.71, "C2": 0.91, "O3": -1.12}, "work_function_eV": {"clean": 5.05, "with_it": 5.16}, "d_band_centre_of_the_bonded_atoms_when_clean_eV": -1.61, "largest_move_of_a_slab_atom_Å": 0.12, "wavenumbers_cm-1": "37 59 97 133 160 330 382 472 1957", "poses_and_their_eV_above_it_on_the_structures_mesh": [["Rh to 2 Al and 2 Rh", 0.0], ["Rh to 2 Al and 2 Rh; C to 1 Rh", 0.01], ["Rh to 2 Al and 2 Rh; C to 1 Al and 2 Rh", 0.36]], "structure_Å": "Rh1 0.00 0.00 1.71; C2 1.31 -0.92 2.65; O3 2.10 -1.48 3.28; Al(s) -0.94 -1.29 -0.05; Al(s) 0.91 1.32 -0.05; Rh(s) -1.75 1.23 -0.16; Rh(s) 1.75 -1.24 -0.14"}, "run_times": ["a search for a fragment's poses with the learned potential PET-MAD (67 atoms): 224 s on 16 vCPUs (AMD EPYC).", "relaxations with a learned potential, and not DFT (67 atoms): 11 s on one shared H100.", "rev-vdW-DF2 relaxation of a slab, 5 runs (64 to 67 atoms): 21 to 98 s each on 16 vCPUs (AMD EPYC).", "rev-vdW-DF2 single point on a slab, with a search for lower electronic states, 4 runs (64 to 67 atoms): 12 to 225 s each on 16 vCPUs (AMD EPYC).", "r²SCAN+rVV10 single point on a slab, with a search for lower electronic states, 2 runs (64 to 67 atoms): 55 to 174 s each on 16 vCPUs (AMD EPYC).", "optB88-vdW single point on a slab, with a search for lower electronic states, 2 runs (64 to 67 atoms): 19 to 80 s each on 16 vCPUs (AMD EPYC).", "RPBE single point on a slab, with a search for lower electronic states, 2 runs (64 to 67 atoms): 16 to 22 s each on 16 vCPUs (AMD EPYC).", "rev-vdW-DF2 force constants of an adsorbate by finite differences in the DFT code (67 atoms): 410 s on 16 vCPUs (Intel Xeon)."]}